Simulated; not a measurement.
{"formula": "SmScSi", "space_group": "I4/mmm", "property": "Raman spectrum", "method": {"name": "harmonic modes at Γ, from force constants by displacements in r²SCAN", "program": "Our DFT code, with our own scripts for the modes and their symmetries", "known_error": "In our tests on 8 metals, half of 23 measured Raman lines were met within 2.1%, but three were 13 to 15% off."}, "notes": ["Only a few kinds of bond are examined in naming a mode's motion, so it may also stretch others.", "The lines' areas aren't calculated.", "Scattering by magnons is left out.", "The k-points can move a metal's low modes far: in our tests a denser mesh raised one by half in one metal, and made a large imaginary one real in another.", "Our tests of these vibrations against measurement had no crystal with a partly filled 4f shell in the core.", "The remaining notes are on the crystal's structure and ground state.", "Sm is calculated as trivalent, with its 4f electrons held in the core, so their moment and levels are left out. Its PAW file is pslibrary's, regenerated with an added f projector that was set by agreement with VASP.", "r²SCAN can give a metal moments that are too large, or that the real one lacks, and can choose the wrong order."], "caution": "Some of these results are doubtful; see the notes after them.", "values": {"lines_allowed_by_symmetry": 4, "strongest_line_cm-1": null, "strongest_line_percent_of_area": null, "strongest_line_efficiency_1e-9_per_cm_per_sr": null, "total_efficiency_1e-9_per_cm_per_sr": null, "lines": [{"frequency_cm-1": 93, "symmetry": "Eg", "kinetic_energy_and_motion": "Sm 94%"}, {"frequency_cm-1": 117, "symmetry": "A1g", "kinetic_energy_and_motion": "Sm 100%"}, {"frequency_cm-1": 224, "symmetry": "Eg", "kinetic_energy_and_motion": "Si 94%"}, {"frequency_cm-1": 269, "symmetry": "A1g", "kinetic_energy_and_motion": "Si 100%; stretches Sc–Si"}], "optical_modes_by_where_symmetry_allows_them": {"Raman": "2A1g + 2Eg", "infrared": "2A2u + 3Eu", "neither Raman nor infrared": "B2u"}}, "structure": {"cell": {"a": 4.26, "c": 15.724}, "sites": [["Sm", "4e", 0, 0, 0.1776], ["Sc", "4c", 0, 0.5, 0], ["Si", "4e", 0, 0, 0.3765]], "relaxed_in": "r²SCAN", "starting_structure": "a measured one from the Crystallography Open Database"}, "ground_state": {"method": "r²SCAN", "program": "our DFT code", "energy_above_hull_meV_per_atom": 0, "magnetic_order_without_4f_moments": "ferromagnetic"}, "notes_on_the_results": {"notes": ["In r²SCAN the crystal has no gap, so any laser would be in resonance.", "A separate calculation of its harmonic spectrum, by frozen waves, found no imaginary mode at its own wavevectors."]}, "run_times": {"this_property": ["Our DFT code, r²SCAN finite-difference Γ-point phonons with their ground state (6 atoms, 800 k-points, spin-polarised): 4.4 min on 16 vCPUs (Intel Xeon)."]}}